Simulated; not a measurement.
{"reaction": "Ti(MeCp)(OEt)3 → Ti(MeCp)(OEt)2 + OEt", "what": "Loss of OEt from triethoxo(methylcyclopentadienyl)titanium as a radical, in the gas", "ligands": {"MeCp": "methylcyclopentadienyl", "OEt": "ethoxo"}, "about": "Each species is calculated as one uncharged molecule in vacuum, in its lowest form found, whatever its form in a real solid, liquid or vapour. Molecules are chosen to fill series, and some have never been made.", "series": ["Loss of OEt from M(MeCp)(OEt)3 as a radical, in the gas", "Loss of X from Ti(MeCp)X3 as a radical, in the gas", "Loss of OEt from Ti(OEt)3Z as a radical, in the gas"], "method": {"program": "The DFT code, in Gaussian basis sets, with all electrons and scalar relativity (X2C).", "structures": "Shapes, conformers and spins were searched with the learned potential OrbMol-v2. The lowest few of each spin were then relaxed in PBE0-D3(BJ), which also gave the harmonic vibrations. That used x2c-TZVPPall on C and H, and the energies' basis on other atoms.", "energies": "Single points on those structures, each with a search for lower electronic states, in x2c-TZVPPall (quadruple zeta from K on) with added diffuse functions, and with no counterpoise correction. Open shells are unrestricted, and so is a singlet where that lowers it. Each species has the spin that is lowest in ωB97M-V, which is the main method. ωB97M(2) is a double hybrid. Its second-order term can fail badly for a partly filled d shell, above all in the first row.", "CCSD(T)": "On restricted Hartree–Fock orbitals, in x2c-TZVPPall, plus MP2's change on going to x2c-QZVPPall with added diffuse functions. Hf to Hg instead have cc-pwCVTZ-PP and cc-pwCVQZ-PP, with core potentials. The valence is correlated, with any shells just under it, and the rest is frozen. It isn't extrapolated to a complete basis.", "thermal_terms": "An ideal gas at 1 bar, of rigid rotors with PBE0-D3(BJ)'s unscaled harmonic vibrations. The entropy of modes under about 100 cm⁻¹ is damped by Grimme's formula. Only one conformer counts, so entropies and free energies of floppy molecules are rough. All the methods share these terms, and the spin–orbit shift.", "charges_and_bond_orders": "Intrinsic charges and spin populations come from the DFT code's own form of intrinsic atomic orbitals, and bond orders are Wiberg–Mayer indices in similar orbitals.", "spin_orbit_coupling": "Only degenerate radicals' first-order lowering is counted, from their PBE0 orbitals, or for a free atom from the DFT code's built-in PBE atom."}, "check_against_measurements": "This reaction counts as unchecked, as the check had too few cases like it. On 30 measured transition metals' bond enthalpies (nearly all to F, Cl or methyl, and none of them to Zr or Hf), ωB97M-V is off by a mean of 18 kJ/mol (4.8%), and passes the marks that were set beforehand.", "check_of_the_search": "Of 139 random reactions that were searched again, with 2.5 times the effort and other random starts, 0 of 263 species and 2 of 32 saddles came out over 4 kJ/mol lower. The largest fall in a barrier was 41 kJ/mol (13%). The reaction enthalpies moved by a mean of 0.1 kJ/mol (0.04%). That leaves out 1 whose repeat hadn't ended.", "doubts": ["Some of these results are doubtful; see the notes after them."], "products_less_reactants": {"enthalpy_at_298_K_kJ_per_mol": {"ωB97M-V": 339.1, "PBE0-D3(BJ)": 336.5, "r²SCAN-D4": 362.4, "ωB97M(2)": 368.2, "CCSD(T)": 375.3}, "agreement": "The 5 values agree on its sign. They span 39 kJ/mol, or 11% of ωB97M-V's.", "its_parts_kJ_per_mol": {"ωB97M-V electronic energy": 353.7, "spin–orbit shift": 0.0, "PBE0-D3(BJ) zero-point energy": -16.9, "heating to 298 K": 2.2}, "PBE0-D3(BJ)_entropy_at_298_K_J_per_mol_K": 208, "ωB97M-V_Gibbs_energy_at_1_bar_kJ_per_mol": {"298 K": 277, "500 K": 233, "700 K": 188}, "D3(BJ)_dispersion's_part_of_PBE0's_value_kJ_per_mol": 22.0}, "the_broken_bond_in_PBE0-D3(BJ)": {"ligand": "OEt", "distances_Å": {"Ti–O": 1.834}, "bond_order": 0.89, "relaxed_force_constant_N_per_m": 302, "ligand's_intrinsic_charge_e": -0.4, "ligand's_Bader_charge_e": -0.59, "electronic_energy_to_part_the_unrelaxed_fragments_kJ_per_mol": 412, "their_relaxation_afterwards_kJ_per_mol": {"the rest": -53, "the ligand": -8}}, "ceilings_on_the_rate": {"method": "A rough ceiling, as no path was searched: the equilibrium constant, times the rate at which the two products would rejoin if every collision of hard spheres 5 Å across did so, and at most kT/h. A barrier to rejoining, a change of spin or the need to line up makes the real rate lower, perhaps by powers of ten. It's the forward rate alone, in the high-pressure limit, so a small molecule at a reactor's pressure can be far slower, and a surface far faster. The rates aren't checked against measurements, and an error of 10 kJ/mol changes one 8-fold at 300 °C. The methods share their entropies, whose error can be tenfold too, and isn't in the spread.", "200 °C": {"log10_of_the_rate_per_s": {"ωB97M-V": -16.6, "PBE0-D3(BJ)": -16.3, "r²SCAN-D4": -19.1, "ωB97M(2)": -19.8, "CCSD(T)": -20.6}, "spread_across_methods_in_powers_of_ten": 4.3, "in_ωB97M-V": {"set_by": "the products' parting", "ΔH_kJ_per_mol": 338, "log10_of_the_prefactor_of_exp(−ΔH/RT)_per_s": 20.8}}, "300 °C": {"log10_of_the_rate_per_s": {"ωB97M-V": -10.0, "PBE0-D3(BJ)": -9.7, "r²SCAN-D4": -12.1, "ωB97M(2)": -12.6, "CCSD(T)": -13.3}, "spread_across_methods_in_powers_of_ten": 3.5, "in_ωB97M-V": {"set_by": "the products' parting", "ΔH_kJ_per_mol": 337, "log10_of_the_prefactor_of_exp(−ΔH/RT)_per_s": 20.8}}, "400 °C": {"log10_of_the_rate_per_s": {"ωB97M-V": -5.4, "PBE0-D3(BJ)": -5.2, "r²SCAN-D4": -7.2, "ωB97M(2)": -7.6, "CCSD(T)": -8.2}, "spread_across_methods_in_powers_of_ten": 3.0, "in_ωB97M-V": {"set_by": "the products' parting", "ΔH_kJ_per_mol": 336, "log10_of_the_prefactor_of_exp(−ΔH/RT)_per_s": 20.7}}}, "species": [{"species": "Ti(MeCp)(OEt)3", "name": "triethoxo(methylcyclopentadienyl)titanium", "formula": "C12H22O3Ti", "spin": "singlet", "starts_relaxed": {"by the learned potential": 48, "by DFT, until clearly higher": 2}, "in_PBE0-D3(BJ)": {"bonds_to_the_centre": [{"ligand": "MeCp", "count": 1, "binds": "by 5 of its 5 possible donor atoms", "distances_Å": {"Ti–C": [2.367, 2.368, 2.383, 2.385, 2.422]}, "sum_of_those_bonds'_orders": 1.08, "ligand's_intrinsic_charge_e": -0.33}, {"ligand": "OEt", "count": 1, "distances_Å": {"Ti–O": 1.834}, "bond_order": 0.89, "relaxed_force_constant_N_per_m": 302, "ligand's_intrinsic_charge_e": -0.4}, {"ligand": "OEt", "count": 2, "distances_Å": {"Ti–O": 1.801}, "bond_order": 0.99, "relaxed_force_constant_N_per_m": 323, "ligand's_intrinsic_charge_e": -0.35}], "angles_degrees": {"MeCp–Ti–O": [110, 117], "O–Ti–O": [104]}, "centre's_charge_e": {"intrinsic": 1.43, "Bader": 2.18}, "dipole_moment_D": 0.66, "highest_filled_level_eV": -6.7, "orbital_gap_eV": 6.06, "zero_point_energy_kJ_per_mol": 848.8, "entropy_at_298_K_J_per_mol_K": 616, "strongest_harmonic_infrared_bands_[cm⁻¹,km/mol]": [[1130, 174], [1167, 245], [1179, 478], [2990, 205], [3127, 188]], "atoms_Å": "Ti 0.000 0.000 0.000; C -1.691 1.511 -0.731; C -2.112 1.057 0.537; C -3.334 0.263 0.830; C -1.147 1.487 1.471; C -0.155 2.227 0.789; C -0.493 2.243 -0.575; H -2.196 1.312 -1.665; H -3.178 -0.391 1.688; H -4.176 0.925 1.050; H -3.604 -0.366 -0.017; H -1.158 1.266 2.529; H 0.732 2.658 1.228; H 0.088 2.688 -1.368; C -1.280 -3.690 1.128; C -0.571 -2.803 0.129; O -1.050 -1.487 0.221; H -0.932 -4.722 1.043; H -2.358 -3.672 0.956; H -1.091 -3.345 2.147; H 0.513 -2.837 0.304; H -0.739 -3.173 -0.891; C -0.465 -1.103 -3.524; C 0.504 -0.065 -2.997; O 0.728 -0.219 -1.632; H -0.629 -0.969 -4.595; H -1.426 -1.025 -3.011; H -0.073 -2.108 -3.357; H 1.465 -0.149 -3.519; H 0.117 0.943 -3.200; C 1.168 -1.172 3.345; C 1.811 -0.142 2.441; O 1.380 -0.274 1.124; H 1.406 -2.181 3.003; H 1.524 -1.061 4.371; H 0.081 -1.061 3.339; H 2.902 -0.252 2.462; H 1.585 0.870 2.807"}}, {"species": "Ti(MeCp)(OEt)2", "name": "diethoxo(methylcyclopentadienyl)titanium", "formula": "C10H17O2Ti", "spin": "doublet", "⟨S²⟩_in_ωB97M-V": 0.753, "starts_relaxed": {"by the learned potential": 40, "by DFT, until clearly higher": 2}, "in_PBE0-D3(BJ)": {"bonds_to_the_centre": [{"ligand": "MeCp", "count": 1, "binds": "by 5 of its 5 possible donor atoms", "distances_Å": {"Ti–C": [2.334, 2.354, 2.368, 2.371, 2.374]}, "sum_of_those_bonds'_orders": 1.07, "ligand's_intrinsic_charge_e": -0.43}, {"ligand": "OEt", "count": 2, "distances_Å": {"Ti–O": 1.805}, "bond_order": 0.96, "relaxed_force_constant_N_per_m": 362, "ligand's_intrinsic_charge_e": -0.4}], "angles_degrees": {"MeCp–Ti–O": [122, 124], "O–Ti–O": [114]}, "centre's_charge_e": {"intrinsic": 1.22, "Bader": 1.82}, "centre's_intrinsic_spin_population": 1.05, "dipole_moment_D": 0.89, "highest_filled_level_eV": -5.11, "orbital_gap_eV": 4.4, "zero_point_energy_kJ_per_mol": 662.8, "entropy_at_298_K_J_per_mol_K": 544, "strongest_harmonic_infrared_bands_[cm⁻¹,km/mol]": [[605, 125], [1198, 780], [1221, 180], [2984, 88], [3124, 110]], "atoms_Å": "Ti 0.000 0.000 0.000; C 0.462 2.311 -0.262; C -0.139 2.147 1.004; C -1.434 2.733 1.453; C 0.724 1.330 1.776; C 1.866 1.033 0.995; C 1.699 1.628 -0.267; H 0.037 2.859 -1.091; H -1.267 3.673 1.987; H -1.965 2.061 2.129; H -2.088 2.947 0.608; H 0.553 1.026 2.798; H 2.694 0.410 1.298; H 2.381 1.558 -1.101; C -3.234 1.113 -1.831; C -3.088 0.240 -0.601; O -1.764 -0.100 -0.369; H -4.283 1.359 -2.008; H -2.845 0.598 -2.711; H -2.678 2.044 -1.709; H -3.497 0.761 0.275; H -3.677 -0.678 -0.728; C 2.104 -3.163 1.039; C 2.035 -2.346 -0.233; O 0.901 -1.546 -0.261; H 1.221 -3.799 1.131; H 2.144 -2.509 1.913; H 2.992 -3.799 1.043; H 2.936 -1.722 -0.324; H 2.022 -3.014 -1.104"}}, {"species": "OEt", "name": "ethoxyl radical", "formula": "C2H5O", "smiles": "CC[O]", "spin": "doublet", "⟨S²⟩_in_ωB97M-V": 0.754}], "notes_on_the_results": {"doubts": ["ωB97M-V's reaction energy is 36 kJ/mol below CCSD(T)'s 390 (both electronic), so the main value is unsure."]}, "run_times": ["search over shapes, conformers and spins, with the learned potential OrbMol-v2, 3 runs (8 to 38 atoms): 22 to 579 s each on 4 vCPUs (AMD EPYC).", "PBE0-D3(BJ) relaxations and vibrations, in the DFT code, 2 runs (30 to 38 atoms): 811 to 1,230 s each on 16 vCPUs (AMD EPYC, Intel Xeon).", "single points in four functionals, with PBE0's charges and bond orders, in the DFT code, 2 runs (30 to 38 atoms): 387 to 421 s each on 16 vCPUs (AMD EPYC).", "PBE0-D3(BJ) relaxations and vibrations, in the DFT code (8 atoms): 45 s on 4 vCPUs (AMD EPYC).", "single points in four functionals, with PBE0's charges and bond orders, in the DFT code (8 atoms): 31 s on 4 vCPUs (AMD EPYC).", "CCSD(T) in a triple-zeta basis, and MP2 in a quadruple-zeta one, in the DFT code, 2 runs (30 to 38 atoms): 126 to 223 s each on one H200.", "CCSD(T) in a triple-zeta basis, and MP2 in a quadruple-zeta one, in the DFT code (8 atoms): 27 s on 8 vCPUs (AMD EPYC).", "PBE0-D3(BJ) single points of the two unrelaxed fragments, in the DFT code (30 atoms): 36 s on 16 vCPUs (AMD EPYC)."]}